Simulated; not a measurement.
{"formula": "Sr2Si5N8", "space_group": "Pmn2_1", "property": "an insulator's quasiparticle gap, as photoemission measures it", "method": {"name": "G₀W₀, starting from the crystal as relaxed in r²SCAN", "program": "dft", "settings": {"start": "HSE06"}, "as_run": ["G₀W₀ from HSE06, by the DFT code, on the structure that r²SCAN relaxed in the DFT code, with the screening's full dependence on frequency and without spin–orbit coupling or phonons."], "by_quantity": ["band gap, least direct gap: G₀W₀ from HSE06"], "in_general": "One step of many-body perturbation theory corrects a starting functional's band edges for screened exchange and correlation. Excitons, phonons and spin–orbit coupling, which usually lower absorption edges, are left out. Started from r²SCAN it averaged 0.1 eV above 24 simple solids' measured gaps, and started from HSE06 0.3, scattering by 0.2. From r²SCAN, shallow filled d levels left gaps too narrow, by 1.4 eV in CuCl and 0.5 in ZnO, probably partly because our basis is incomplete. The DFT code calculates the quasiparticle levels. Our own scripts extrapolate them in plane waves and k-points, interpolate the corrections onto the crystal's denser bands, and for heavy atoms may estimate spin–orbit coupling from its effect in r²SCAN.", "caveats": ["Those differ slightly, which adds to the error of any difference between the runs, and can by itself fail a check."]}, "notes": ["G₀W₀ from HSE06, by the DFT code, on the structure that r²SCAN relaxed in the DFT code, with the screening's full dependence on frequency and without spin–orbit coupling or phonons."], "caution": "Some of these results are doubtful; see the notes after them.", "values": {"band_gap_by_G₀W₀_from_HSE06_in_eV": 5.41, "least_direct_gap_by_G₀W₀_from_HSE06_in_eV": 5.45, "excess_of_the_least_direct_gap_over_the_band_gap_by_G₀W₀_from_HSE06_in_eV": 0.04}, "structure": {"cell": {"a": 5.707, "b": 6.834, "c": 9.331}, "sites": [["Sr", "2a", 0, 0.117, 0], ["Sr", "2a", 0, 0.1285, 0.3682], ["Si", "2a", 0, 0.5801, 0.9071], ["Si", "2a", 0, 0.5982, 0.4663], ["Si", "2a", 0, 0.9453, 0.6907], ["Si", "4b", 0.2482, 0.6672, 0.1854], ["N", "2a", 0, 0.414, 0.5951], ["N", "2a", 0, 0.5746, 0.0965], ["N", "2a", 0, 0.8093, 0.8462], ["N", "2a", 0, 0.8255, 0.5299], ["N", "4b", 0.2473, 0.0872, 0.6964], ["N", "4b", 0.2494, 0.5559, 0.3573]], "relaxed_in": "r²SCAN", "starting_structure": "a calculated one from the Materials Project"}, "notes_on_the_results": {"notes": ["Band gap by G₀W₀: 5.41 eV, indirect, from a point near k = (0, 0.2, 0) to Γ. At their nearest, the two edges' k-points lie 0.18 Å⁻¹ apart. The least direct gap is 5.45 eV, at Γ. In r²SCAN the conduction-band bottom lies elsewhere, at the zone-boundary point k = (0, 0.5, 0). G₀W₀ puts the band there 0.12 eV above its own bottom. Here k is in the reciprocal axes of the conventional cell.", "In HSE06, G₀W₀'s two edge states lie 4.47 eV apart. With bare exact exchange in place of HSE06's exchange and correlation they would lie 11.6 eV apart, so screening takes back 6.2 eV. The quasiparticles' weights Z are 0.81 at the top and 0.85 at the bottom.", "Convergence: 16 k-points, with the screening and the empty bands cut off at 100 eV, give an unconverged 4.91 eV. Extrapolating the mesh, from 8 and 16 points, changes that by −0.01 eV. Extrapolating the basis, by runs with harder PAW files and cutoffs of up to 260 eV on a coarser mesh, from r²SCAN, and by a remainder that is fitted to higher cutoffs in small cells, changes it by +0.51 eV. An edge lies between the mesh's points, where the correction is interpolated. The numerical error is about ±0.08 eV, mostly from the basis.", "Spin–orbit coupling changes r²SCAN's gap by under 0.02 eV."], "on_the_method": {"caveats": ["An edge lies between the mesh's points, where the correction is interpolated. The numerical error is about ±0.08 eV, mostly from the basis."], "uncertainty_of_the_calculation": {"band gap": "0.08 eV"}}}, "run_times": {"this_calculation": ["G₀W₀@HSE06 quasiparticle energies with their ground state (30 atoms, 8 k-points, 906 bands, 100 eV screening cutoff): 1.9 min on 4 vCPUs (AMD EPYC).", "G₀W₀@HSE06 quasiparticle energies with their ground state (30 atoms, 16 k-points, 906 bands, 100 eV screening cutoff): 1.7 min on 16 vCPUs (AMD EPYC).", "G₀W₀@r²SCAN quasiparticle energies with their ground state (30 atoms, 2 k-points, 906 bands, 100 eV screening cutoff): 10 s on 4 vCPUs (AMD EPYC).", "G₀W₀@r²SCAN quasiparticle energies with their ground state (30 atoms, 2 k-points, 969 bands, 105 eV screening cutoff): 1.8 min on 4 vCPUs (AMD EPYC).", "G₀W₀@r²SCAN quasiparticle energies with their ground state, 2 runs (30 atoms, 2 k-points): 2.8 min (1,832 bands, 165 eV screening cutoff) and 10 min (3,545 bands, 260 eV screening cutoff) on 16 vCPUs (AMD EPYC).", "r²SCAN single point with band energies, 2 runs (30 atoms, 36 k-points): 14 s (bands at 2 k-points) and 31 s (bands at 1 k-point) on 4 vCPUs (AMD EPYC).", "r²SCAN+SOC single point with band energies (30 atoms, 36 k-points, with a search for the band edges over many further k-points): 94 s on 16 vCPUs (AMD EPYC).", "Together these used 4.7 vCPU-hours."]}}